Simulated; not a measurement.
{"series": "The residual resistivity of NiAl (CsCl type) with O between the sites", "what_changes": "their number", "about": "These values are gathered from the members' own records, and the series may have further members that aren't given here. A pair of members is compared in the methods that have both. The methods disagree on it if two put it in opposite orders, each by more than any stated margin, and it's otherwise too close to tell if one is within that margin. Signs are counted likewise. A percentage is null where the mean size is within the margin. Agreement between methods doesn't show that they're right.", "quantities": [{"quantity": "the residual resistivity, in µΩ·cm", "methods_and_checks": ["The Kubo–Greenwood formula on plane-wave DFT in VASP, with our own extrapolation from an added scattering rate η to none, in three random supercells of about 200 sites, with their atoms at rest after relaxations by a learned potential and then PBEsol. That potential alone chose the place between the sites. The cells' scatter leaves a value unsure by several per cent or more, in all the methods alike, so close members' order is unsure. We didn't calculate whether a crystal would hold so much disorder. We compared about 680 of our results with about 3 defects for each 100 sites, in PBEsol, with the dilute limit by another method and program, which they needn't match exactly. In hosts with ample carriers, about 530 defects with no spin gave a median of 0.99 times that limit, with four fifths between 0.78 and 1.22 times, and all between 0.3 and 2.5. Another 70 weak scatterers, whose limit is under 5 µΩ·cm, gave 0.8 to 2.3 times, and 34 that were run with spin 0.2 to 1.9. In semimetals and other hosts with few carriers, 46 gave 0.1 to 3.3 times. That leaves out the cases that we call unresolved and ten whose guests lay in another place, and no larger amount was compared. The functionals share these errors, so their spread is no bound on them. This method narrowly passed its lab check on crystals. r²SCAN (or PBEsol, for three with moments) was off by a factor of 1.32 on average, where our limit for passing is 1.35, against the measured residual resistivities of 21 crystals with 2 to 26% of vacancies or solutes. It gave 0.6 to 1.3 times the measured value, but 3.5 times for one nitride whose perfect crystal is unstable. It put in the right order all ten pairs that differ only in amount, and whose measured values differ by over 20%. None had interstitials or exchanged atoms, and none was of NiAl, TiN, Ru, Mo, Rh or Ir."], "members": [{"member": "2.8 for each 100 of all its sites", "note": "A relaxation stopped early, with forces of up to 0.38 eV/Å and pressures of up to 0.1 GPa.", "r²SCAN": 33.9, "PBEsol": 32.7, "LDA": 32.3}, {"member": "6.1 for each 100 of all its sites", "note": "A relaxation stopped early, with forces of up to 0.13 eV/Å and pressures of up to 0.2 GPa.", "r²SCAN": 69.4, "PBEsol": 66.7, "LDA": 66.0}, {"member": "11.8 for each 100 of all its sites", "r²SCAN": 129.0, "PBEsol": 122.0, "LDA": 121.0}], "agreement": {"margin": 2.0, "all methods": {"on_each_member's_sign": {"agree": 3, "disagree": 0}, "on_each_pair's_order": {"agree": 3, "disagree": 0}}, "PBEsol against r²SCAN": {"on_each_member's_sign": {"agree": 3, "disagree": 0}, "on_each_pair's_order": {"agree": 3, "disagree": 0}, "mean_difference": -3.63, "mean_absolute_difference_as_percent_of_the_mean_size": 4.7, "mean_absolute_difference_in_changes_between_members_as_percent_of_their_mean_size": 6.1}, "LDA against r²SCAN": {"on_each_member's_sign": {"agree": 3, "disagree": 0}, "on_each_pair's_order": {"agree": 3, "disagree": 0}, "mean_difference": -4.33, "mean_absolute_difference_as_percent_of_the_mean_size": 5.6, "mean_absolute_difference_in_changes_between_members_as_percent_of_their_mean_size": 6.7}}}]}